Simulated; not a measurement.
{"material": "amorphous SiO₂/largely crystalline HfO₂ with an oxide layer of 75% V and 25% Ca", "family": "dipole layers between amorphous silica and largely crystalline hafnia", "design": {"dopant": "Ca", "codopant": "V", "share": 75}, "added_cations_1e14_per_cm2": {"Ca": 1.81, "V": 5.44}, "method": "Learned potentials made this structure. NEP89 quenched the two films, and PET-MAD relaxed them, and then, with every mass set to 25 u, melted the middle of the stack at 5000 K, held it at 3200 K for 4.5 ps, cooled it to 1400 K in 9 ps and then to 100 K, and relaxed it. r²SCAN at 500 eV (PAW, Γ point, dipole correction) then relaxed it for up to 12 steps, towards 0.12 eV/Å. Atoms tagged 0 stayed where the potentials put them, and those tagged 2 moved as one body. The undoped stacks' and crystalline oxides' values were calculated beforehand in the DFT code, with the same PAW files. A threshold shift is the vacuum step of a blank, which is the same stack with a layer of HfO₂, less this stack's.", "check_against_measurements": "This method missed its check: for six elements, differences between mean shifts were 0.32 V off, where 0.25 was allowed and predicting no change gives 0.44. That supports a large change's direction, and not its size. The other quantities are unchecked. No measured shift was compared for Ca. No measured shift was compared for V.", "limits": "There is no silicon channel, gate metal or fixed charge, and the layer was put at the interface by hand. The potentials have no explicit long-range electrostatics. PET-MAD's energies favour large dipoles more than r²SCAN's do, so it probably exaggerates differences between layers. The slab's free faces can set its gap. The melt's height is fixed by an assumed volume for each oxide, which the added thickness mostly repeats.", "note": "This is one small glass. Its step scatters from glass to glass by 0.6 to 1.2 V, depending on the layer, so only the mean of many is a prediction. A state's shares are as the DFT code divides it among the atoms, and another division would give other shares.", "zero_of_the_shifts": "The blank only adds HfO₂ to HfO₂, which should shift nothing, yet its vacuum step lies 0.26 ± 0.05 V from that of the stack with no layer, for an unknown cause. So the zero of these shifts is unsure by about that much, and those from the blank were mostly more negative than the measured ones.", "threshold_shift_of_all_cells_V": {"mean": -0.392, "standard_error": 0.072, "cells": 125, "mean_from_the_stack_with_no_layer": -0.116}, "r2SCAN": {"vacuum_step_hafnia_less_silica_eV": -0.766, "slab_gap_eV": 2.012, "highest_filled_state_shares": {"O": 0.95, "Si": 0.0, "Hf": 0.05, "V": 0.0, "Ca": 0.0}, "lowest_empty_state_shares": {"O": 0.26, "Si": 0.02, "Hf": 0.0, "V": 0.71, "Ca": 0.0}, "threshold_shift_V": -0.696, "largest_force_left_eV_per_angstrom": 0.076, "dopants": {"Ca": {"effective_coordination_number": 4.39, "oxygen_bond_angstrom": 2.317, "share_of_its_oxygens_on_Si": 0.5, "share_of_its_oxygens_on_Hf": 0.2}, "V": {"effective_coordination_number": 3.79, "oxygen_bond_angstrom": 1.714, "share_of_its_oxygens_on_Si": 0.29, "share_of_its_oxygens_on_Hf": 0.5}}, "Si_O_Si_bridges": 43, "oxygens_on_one_Si": 10, "O_O_bonds": 0}, "structure_from_the_learned_potentials": {"cell_angstrom": [10.5, 10.5, 30.0], "elements": "O Si O O O O O O O O O O O Si Si Si O O Si Si O O O O Si Si O Si Si O Si O Si O O O O Si O Si Si O O O Si O O O O O Si O O O O O O O Si O Si O Si O O Si Si Si Si O O O Hf O O Hf Hf O O O O O O O O O O O O Hf O O O Hf O Hf O O O O O O Hf O Hf O O Hf Hf Hf O O Hf O O O Hf Hf O O O O Hf O Hf Hf O Hf O Hf O Hf O O Hf Hf O O O Hf O O O Hf O O O O V O O O V O V V O Ca O O O O V O O Ca O O V", "tags": "0110011100010000110011011111000110010011100000101001011000011110001100111112112222211121222111121121222111221121222211221121212211222112221112121111111111111111111111111", "positions_angstrom": [[9.02, 7.674, 6.271], [10.116, 9.996, 13.505], [3.034, 6.396, 11.146], [6.569, 7.898, 8.88], [5.704, 0.952, 7.922], [3.28, 8.547, 12.527], [7.372, 6.108, 12.81], [2.545, 1.911, 9.679], [7.184, 9.766, 6.333], [5.627, 4.313, 5.705], [6.888, 3.154, 7.589], [0.599, 2.646, 11.239], [9.786, 10.264, 6.23], [10.114, 6.482, 6.609], [3.222, 9.884, 6.551], [6.782, 3.162, 5.961], [0.966, 9.892, 14.534], [10.352, 9.188, 12.109], [4.653, 4.762, 6.97], [9.652, 3.538, 6.245], [5.739, 6.048, 10.6], [0.674, 7.082, 10.532], [3.261, 10.345, 8.103], [5.832, 2.678, 9.967], [6.007, 5.54, 12.093], [1.937, 6.242, 9.972], [2.179, 9.944, 10.478], [10.044, 7.755, 11.432], [9.175, 4.836, 8.867], [6.327, 1.685, 5.47], [5.993, 0.391, 6.398], [7.249, 10.01, 10.446], [3.308, 9.896, 11.668], [0.166, 2.249, 6.104], [3.303, 5.57, 6.546], [9.968, 6.763, 12.746], [5.41, 5.811, 7.936], [2.508, 6.942, 6.963], [4.758, 10.064, 11.015], [6.668, 2.6, 11.35], [7.789, 8.769, 9.589], [2.224, 7.022, 8.555], [3.272, 8.268, 6.47], [9.987, 6.098, 8.201], [8.67, 9.215, 6.761], [1.891, 0.118, 5.929], [8.665, 7.813, 10.594], [4.352, 3.371, 7.807], [6.286, 1.285, 12.169], [10.084, 5.055, 5.798], [0.534, 0.724, 6.633], [9.697, 4.56, 10.369], [1.067, 7.062, 6.251], [3.041, 0.624, 12.727], [6.214, 3.935, 12.18], [8.748, 9.251, 8.383], [8.274, 3.358, 5.389], [9.363, 3.619, 7.828], [5.638, 2.512, 8.395], [3.097, 3.254, 11.888], [6.238, 10.194, 11.732], [4.846, 6.231, 12.964], [9.648, 3.323, 11.425], [4.597, 10.316, 5.83], [0.81, 0.624, 8.262], [6.348, 6.304, 9.136], [2.041, 3.136, 10.614], [3.394, 6.941, 12.622], [2.168, 0.381, 9.152], [7.698, 5.417, 9.131], [6.498, 9.214, 12.928], [1.883, 4.587, 9.84], [0.215, 7.666, 19.025], [4.96, 9.066, 18.653], [7.089, 9.28, 20.919], [1.877, 0.758, 24.178], [1.814, 10.328, 20.497], [7.268, 6.145, 20.482], [3.626, 7.157, 24.61], [3.626, 9.964, 24.551], [7.125, 9.966, 24.558], [7.128, 1.908, 24.609], [3.627, 4.715, 24.556], [1.868, 8.934, 19.058], [3.625, 0.797, 20.742], [8.888, 5.753, 14.981], [8.867, 4.761, 22.602], [1.617, 3.86, 18.893], [8.876, 7.483, 22.794], [8.876, 0.761, 24.181], [5.375, 10.009, 22.597], [3.708, 6.119, 20.648], [10.082, 5.877, 17.944], [5.284, 10.035, 20.42], [1.852, 1.386, 19.069], [1.877, 6.009, 24.183], [1.797, 5.25, 16.276], [3.426, 3.56, 20.914], [8.866, 10.01, 22.596], [0.049, 0.835, 20.682], [7.124, 4.717, 24.564], [5.376, 4.761, 22.601], [5.378, 0.76, 24.182], [7.091, 3.562, 20.918], [3.728, 2.284, 19.374], [3.664, 8.788, 20.942], [3.626, 1.905, 24.608], [0.127, 3.346, 23.082], [10.476, 2.319, 19.293], [1.886, 5.064, 20.521], [1.874, 4.757, 22.6], [0.444, 8.194, 16.906], [3.628, 8.595, 23.079], [1.877, 2.23, 22.791], [5.377, 7.482, 22.797], [1.874, 10.006, 22.595], [3.487, 6.258, 15.713], [8.862, 5.024, 20.543], [0.124, 9.965, 24.548], [0.128, 7.157, 24.608], [6.508, 2.684, 16.873], [0.158, 8.827, 20.953], [0.127, 8.594, 23.078], [5.292, 3.797, 19.034], [7.127, 3.351, 23.085], [8.934, 9.998, 20.387], [7.128, 7.159, 24.611], [3.627, 3.346, 23.082], [0.128, 3.557, 20.936], [7.079, 2.648, 18.96], [0.128, 1.906, 24.607], [8.875, 6.011, 24.186], [5.379, 2.233, 22.796], [4.622, 2.35, 14.454], [3.47, 7.615, 19.206], [5.378, 6.01, 24.186], [8.877, 2.234, 22.794], [0.126, 4.715, 24.554], [0.021, 3.286, 17.078], [5.54, 5.181, 20.448], [8.536, 1.212, 19.258], [1.877, 7.48, 22.793], [5.651, 1.26, 19.42], [7.126, 8.6, 23.082], [9.5, 3.918, 12.972], [3.517, 7.652, 17.11], [9.176, 9.14, 14.634], [0.042, 6.162, 20.557], [5.594, 7.77, 17.38], [1.939, 6.333, 18.869], [9.679, 0.996, 13.368], [5.391, 6.542, 18.619], [10.462, 9.458, 15.947], [8.827, 3.74, 19.0], [8.942, 5.557, 13.408], [3.247, 2.23, 13.36], [8.273, 2.561, 11.077], [10.397, 2.141, 15.109], [9.106, 8.768, 18.903], [2.6, 6.556, 13.958], [10.209, 0.386, 16.737], [5.404, 7.07, 15.703], [0.775, 4.755, 17.522], [1.971, 2.571, 14.277], [4.536, 4.543, 16.045], [7.146, 8.034, 14.612], [7.048, 8.399, 17.037], [3.876, 2.198, 17.224], [4.953, 2.914, 16.178]]}, "structure_after_r2SCAN": {"cell_angstrom": [10.5, 10.5, 30.0], "elements": "O Si O O O O O O O O O O O Si Si Si O O Si Si O O O O Si Si O Si Si O Si O Si O O O O Si O Si Si O O O Si O O O O O Si O O O O O O O Si O Si O Si O O Si Si Si Si O O O Hf O O Hf Hf O O O O O O O O O O O O Hf O O O Hf O Hf O O O O O O Hf O Hf O O Hf Hf Hf O O Hf O O O Hf Hf O O O O Hf O Hf Hf O Hf O Hf O Hf O O Hf Hf O O O Hf O O O Hf O O O O V O O O V O V V O Ca O O O O V O O Ca O O V", "tags": "0110011100010000110011011111000110010011100000101001011000011110001100111112112222211121222111121121222111221121222211221121212211222112221112121111111111111111111111111", "positions_angstrom": [[9.02, 7.674, 6.271], [9.823, 10.063, 13.336], [3.05, 6.363, 11.024], [6.569, 7.898, 8.88], [5.704, 0.952, 7.922], [3.246, 8.508, 12.458], [7.254, 6.104, 12.892], [2.534, 1.907, 9.666], [7.184, 9.766, 6.333], [5.627, 4.313, 5.705], [6.888, 3.154, 7.589], [0.504, 2.597, 11.144], [9.786, 10.264, 6.23], [10.114, 6.482, 6.609], [3.222, 9.884, 6.551], [6.782, 3.162, 5.961], [0.554, 10.043, 14.498], [10.265, 9.185, 12.042], [4.653, 4.762, 6.97], [9.652, 3.538, 6.245], [5.751, 6.051, 10.603], [0.645, 7.056, 10.544], [3.261, 10.345, 8.103], [5.751, 2.682, 9.967], [5.932, 5.526, 12.103], [1.886, 6.219, 9.931], [2.096, 9.903, 10.433], [9.99, 7.724, 11.418], [9.175, 4.836, 8.867], [6.327, 1.685, 5.47], [5.993, 0.391, 6.398], [7.186, 10.005, 10.426], [3.213, 9.872, 11.628], [0.166, 2.249, 6.104], [3.303, 5.57, 6.546], [9.878, 6.752, 12.738], [5.41, 5.811, 7.936], [2.508, 6.942, 6.963], [4.638, 10.152, 10.951], [6.594, 2.6, 11.345], [7.771, 8.773, 9.581], [2.224, 7.022, 8.555], [3.272, 8.268, 6.47], [9.987, 6.098, 8.201], [8.67, 9.215, 6.761], [1.891, 0.118, 5.929], [8.617, 7.786, 10.573], [4.352, 3.371, 7.807], [6.234, 1.273, 12.151], [10.084, 5.055, 5.798], [0.534, 0.724, 6.633], [9.666, 4.566, 10.377], [1.067, 7.062, 6.251], [2.82, 0.57, 12.68], [6.143, 3.923, 12.187], [8.748, 9.251, 8.383], [8.274, 3.358, 5.389], [9.363, 3.619, 7.828], [5.638, 2.512, 8.395], [2.939, 3.271, 11.859], [6.121, 10.205, 11.665], [4.728, 6.193, 12.933], [9.567, 3.29, 11.391], [4.597, 10.316, 5.83], [0.81, 0.624, 8.262], [6.348, 6.304, 9.136], [1.942, 3.128, 10.55], [3.303, 6.896, 12.52], [2.168, 0.381, 9.152], [7.698, 5.417, 9.131], [6.265, 9.168, 12.827], [1.794, 4.569, 9.767], [-0.597, 7.746, 18.836], [4.154, 9.16, 18.435], [6.27, 9.347, 20.688], [1.041, 0.838, 23.953], [1.0, 10.41, 20.276], [6.453, 6.205, 20.266], [2.79, 7.236, 24.384], [2.79, 10.043, 24.325], [6.289, 10.045, 24.333], [6.292, 1.987, 24.383], [2.791, 4.794, 24.33], [1.054, 9.016, 18.835], [2.806, 0.874, 20.54], [8.851, 5.669, 14.97], [8.031, 4.841, 22.377], [0.778, 3.957, 18.669], [8.04, 7.562, 22.569], [8.04, 0.84, 23.955], [4.539, 10.089, 22.371], [2.892, 6.203, 20.404], [9.273, 5.96, 17.733], [4.467, 10.11, 20.221], [1.058, 1.472, 18.846], [1.041, 6.088, 23.957], [1.076, 5.355, 16.057], [2.601, 3.643, 20.681], [8.03, 10.089, 22.371], [-0.763, 0.91, 20.444], [6.289, 4.796, 24.338], [4.54, 4.84, 22.376], [4.542, 0.839, 23.957], [6.274, 3.639, 20.703], [2.935, 2.343, 19.17], [2.842, 8.866, 20.712], [2.791, 1.984, 24.383], [-0.708, 3.425, 22.857], [9.674, 2.396, 19.07], [1.072, 5.145, 20.302], [1.038, 4.836, 22.375], [-0.279, 8.232, 16.718], [2.793, 8.674, 22.854], [1.042, 2.31, 22.565], [4.541, 7.561, 22.572], [1.038, 10.085, 22.37], [2.836, 6.271, 15.583], [8.05, 5.09, 20.327], [-0.711, 10.044, 24.323], [-0.708, 7.236, 24.383], [5.868, 2.732, 16.741], [-0.664, 8.901, 20.726], [-0.709, 8.673, 22.853], [4.48, 3.864, 18.809], [6.291, 3.43, 22.86], [8.115, 10.068, 20.159], [6.292, 7.238, 24.385], [2.792, 3.425, 22.857], [-0.686, 3.629, 20.717], [6.3, 2.704, 18.806], [-0.707, 1.985, 24.382], [8.04, 6.09, 23.96], [4.543, 2.312, 22.571], [4.28, 2.348, 14.36], [2.654, 7.707, 18.969], [4.542, 6.089, 23.961], [8.041, 2.313, 22.569], [-0.71, 4.794, 24.328], [-0.729, 3.391, 16.823], [4.716, 5.254, 20.224], [7.73, 1.273, 19.049], [1.041, 7.559, 22.567], [4.856, 1.328, 19.249], [6.29, 8.679, 22.857], [9.407, 3.896, 12.932], [2.78, 7.752, 16.88], [8.775, 9.222, 14.385], [-0.776, 6.237, 20.337], [4.846, 7.88, 17.203], [1.128, 6.41, 18.622], [9.396, 1.052, 13.087], [4.607, 6.621, 18.404], [9.918, 9.564, 15.798], [8.035, 3.806, 18.781], [8.856, 5.542, 13.396], [2.929, 2.196, 13.28], [8.177, 2.592, 10.987], [9.995, 2.183, 14.92], [8.326, 8.873, 18.648], [2.304, 6.474, 13.693], [9.548, 0.468, 16.584], [4.737, 7.158, 15.546], [-0.009, 4.875, 17.286], [1.614, 2.543, 14.14], [3.896, 4.586, 15.907], [6.675, 8.033, 14.587], [6.314, 8.519, 16.892], [3.184, 2.195, 17.021], [4.325, 2.96, 16.079]]}, "run_times": ["melt and quench of 2 cells with the learned potential PET-MAD, 64 runs (169 atoms): 3,159 to 12,857 s each on 4 vCPUs (AMD EPYC, Intel Xeon).", "r²SCAN relaxation, 128 runs (169 atoms): 112 to 1,063 s each on 16 vCPUs (AMD EPYC, Intel Xeon).", "HSE06 single point, 4 runs (169 atoms): 953 to 1,256 s each on 16 vCPUs (AMD EPYC, Intel Xeon)."]}